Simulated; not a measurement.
{"formula": "Sn2Si2O7", "space_group": "P-1", "property": "relaxed structure and formation energy", "method": {"name": "r²SCAN", "program": "dft", "known_error": "On oxides and halides in our tests, it missed measured formation enthalpies by 0.07 eV per atom and volumes by 1% on average. Its competing phases and elements may have used any of our builds. Put on one zero, their energies agreed within 0.13 meV per atom in nine of ten, but about one magnetic run in fifty ended in another state."}, "notes": ["The values with spin–orbit coupling rest on a further run, with no atom moved. All the others leave it out.", "The hull is built from a list of measured and predicted phases of these elements, in the same method. Most of those were relaxed by a learned potential and then loosely by DFT, which in a few left the potential's cell as it was.", "A label such as Sn1 counts that element's sites, in the structure's order.", "The formation energy is relative to grey Sn, diamond Si and O₂ molecules.", "Our list of phases has no other structure of this formula, so none was compared.", "The relaxed crystal is itself among the listed phases, one from the Materials Project.", "The gap in r²SCAN is typically 20 to 30% too narrow, by our tests."], "structure": {"cell": {"a": 6.619, "b": 6.682, "c": 12.804, "alpha": 80.32, "beta": 84.9, "gamma": 82.83}, "sites": [["Sn", "2i", 0.0655, 0.2563, 0.3812], ["Sn", "2i", 0.1563, 0.7422, 0.8592], ["Sn", "2i", 0.3476, 0.5802, 0.15], ["Sn", "2i", 0.4232, 0.8098, 0.36], ["Si", "2i", 0.0593, 0.2151, 0.7022], ["Si", "2i", 0.149, 0.2241, 0.9258], ["Si", "2i", 0.3551, 0.1056, 0.1278], ["Si", "2i", 0.4324, 0.7115, 0.6291], ["O", "2i", 0.0587, 0.5717, 0.2701], ["O", "2i", 0.0718, 0.7474, 0.0114], ["O", "2i", 0.1022, 0.8982, 0.3507], ["O", "2i", 0.1179, 0.0888, 0.8287], ["O", "2i", 0.1473, 0.2275, 0.1794], ["O", "2i", 0.2176, 0.7624, 0.7006], ["O", "2i", 0.2368, 0.4365, 0.8789], ["O", "2i", 0.2718, 0.2228, 0.6328], ["O", "2i", 0.3062, 0.0871, 0.0069], ["O", "2i", 0.3618, 0.714, 0.5128], ["O", "2i", 0.4092, 0.8783, 0.1954], ["O", "2i", 0.4129, 0.1204, 0.3633], ["O", "2i", 0.4554, 0.7641, 0.8727], ["O", "2i", 0.4519, 0.5116, 0.3207]], "relaxed_in": "r²SCAN", "before_relaxation": {"source": "a calculated one from the Materials Project", "space_group": "P-1", "cell": {"a": 6.684, "b": 6.789, "c": 12.883, "alpha": 80.99, "beta": 85.38, "gamma": 82.87}, "sites": [["Sn", "2i", 0.072, 0.2773, 0.3878], ["Sn", "2i", 0.1514, 0.7328, 0.8587], ["Sn", "2i", 0.3476, 0.5887, 0.1516], ["Sn", "2i", 0.4257, 0.8276, 0.3606], ["Si", "2i", 0.0564, 0.1946, 0.6991], ["Si", "2i", 0.1435, 0.2171, 0.9256], ["Si", "2i", 0.3578, 0.1178, 0.1268], ["Si", "2i", 0.4254, 0.6957, 0.6288], ["O", "2i", 0.0635, 0.5914, 0.2773], ["O", "2i", 0.0778, 0.758, 0.0115], ["O", "2i", 0.1033, 0.9228, 0.3543], ["O", "2i", 0.1152, 0.0797, 0.8275], ["O", "2i", 0.1535, 0.2477, 0.1764], ["O", "2i", 0.2101, 0.746, 0.6995], ["O", "2i", 0.2262, 0.43, 0.8799], ["O", "2i", 0.2684, 0.1965, 0.6287], ["O", "2i", 0.3073, 0.0918, 0.0065], ["O", "2i", 0.3559, 0.7075, 0.5102], ["O", "2i", 0.4087, 0.8936, 0.1958], ["O", "2i", 0.4152, 0.1404, 0.3632], ["O", "2i", 0.453, 0.7507, 0.8743], ["O", "2i", 0.4642, 0.5273, 0.3211]]}}, "values": {"formation_energy_eV_per_atom": -2.324, "energy_above_hull_meV_per_atom": 88, "cohesive_energy_eV_per_atom": 5.57, "band_gap_eV": 3.27, "gap_is_direct": false, "least_direct_gap_eV": 3.32, "density_g_per_cm3": 4.88, "volume_Å3_per_atom": 12.56, "magnetic_order": "none", "formation_energy_with_spin_orbit_eV_per_atom": -2.319, "band_gap_with_spin_orbit_eV": 3.26, "least_direct_gap_with_spin_orbit_eV": 3.31, "dimensions_of_bonding": 3, "is_polar": false, "nearest_neighbours_Å": {"Si–O": 1.6, "Sn–O": 1.98}, "neighbours": {"Sn1": "5 O at 2.25 to 2.63 Å [1 more O at 3.03 Å]", "Sn2 and Sn4": "6 O at 1.98 to 2.27 Å [SnO₆ octahedron, uneven bonds, angles 80 to 103°]", "Sn3": "7 O at 2.26 to 2.80 Å", "Si1, Si2, Si3 and Si4": "4 O at 1.60 to 1.75 Å [SiO₄ tetrahedron, angles 101 to 118°]", "O1, O11 and O14": "1 Si at 1.62 to 1.64 Å and 2 Sn at 2.09 to 2.35 Å", "O2, O3, O7 and O13": "1 Si at 1.60 to 1.64 Å and 2 Sn (1 at 1.98 to 2.14 and 1 at 2.47 to 2.73 Å)", "O4": "2 Si at 1.70 and 1.75 Å (120° apart) and 1 Sn at 2.27 Å", "O5": "1 Si at 1.65 Å and 3 Sn (1 at 2.09, 1 at 2.63 and 1 at 2.80 Å)", "O6": "1 Si at 1.65 Å and 2 Sn at 2.02 and 2.25 Å", "O8 and O10": "1 Si at 1.60 Å and 1 Sn at 1.98 to 2.01 Å (Si–O–Sn 144°)", "O9": "2 Si at 1.62 and 1.64 Å (132° apart)", "O12": "1 Si at 1.63 Å and 2 Sn at 2.08 and 2.37 Å"}, "shortest_distances_of_other_pairs_Å": {"Si–Si": 2.97, "Sn–Si": 3.23, "Sn–Sn": 3.41}, "lowest_mixture_of_other_formulas": [{"formula": "SiO2", "space_group": "P3_221", "share_of_atoms": 0.545, "formation_energy_eV_per_atom": -3.021, "structure_is_from": "the Materials Project"}, {"formula": "SnO2", "space_group": "P4_2/mnm", "share_of_atoms": 0.409, "formation_energy_eV_per_atom": -1.869, "structure_is_from": "the Materials Project"}, {"formula": "Sn", "share_of_atoms": 0.045}], "energy_above_that_mixture_meV_per_atom": 88}, "notes_on_the_results": {"notes": ["DFT reaches this structure both by itself and after a learned potential has taken the relaxation's first steps. No distortion of lower symmetry was looked for, except any that an order of spins or orbitals brings, so the crystal may be unstable against one.", "Its formula gives only the ratio of its atoms. Judged by their distances, some form Si3O10 and SiO4 groups.", "Through its 5 to 7 O, each Sn shares edges with 2 to 3 Sn and 0 to 1 Si, and corners with 0 to 2 Sn and 5 to 7 Si. Through its 4 O, each Si shares an edge with 0 to 1 Sn, and corners with 5 to 7 Sn and 0 to 2 Si (Si–O–Si 120 to 132°).", "No moments survive from a start with parallel spins.", "The band gap is indirect, from the zone-boundary point k = (0.5, 0.5, 0.5) to a point near k = (0.08, −0.17, 0.28). The least direct gap lies at a point near k = (0.01, −0.29, 0.27). Here k is in the reciprocal axes of the conventional cell."]}, "run_times": {"relaxation_and_ground_state": ["The learned potential PET-MAD, first guess at the structure, which DFT may not use (44 atoms): 33 s on 4 vCPUs (AMD EPYC).", "r²SCAN single point, 4 runs (44 atoms): from 11 s (18 k-points) to 35 s (90 k-points) on 16 vCPUs (AMD EPYC), summing to 90 s.", "r²SCAN relaxation, 2 runs (44 atoms, 8 steps): 17 s (12 k-points) and 24 s (24 k-points) on 16 vCPUs (AMD EPYC).", "r²SCAN single point with band energies, 2 runs (44 atoms, 24 k-points): 46 s (bands at 52 k-points) and 76 s (bands at 104 k-points) on 16 vCPUs (AMD EPYC).", "r²SCAN+SOC single point with band energies (44 atoms, 18 k-points, bands at 15 k-points): 45 s on 16 vCPUs (AMD EPYC).", "Together these used 82 vCPU-minutes."]}}